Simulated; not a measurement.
{"formula": "Fe13O15", "space_group": "P-1", "property": "a calculation that gave no result", "of": {"calculation": "the dielectric response"}, "method": {"name": "the dielectric response, for the crystal as relaxed in r²SCAN+U (U = 2.5 eV on Fe)", "program": "dft"}, "notes": ["Perturbation theory here doesn't take r²SCAN+U with spin. So this calculation moves atoms for the vibrations and the Born charges, and takes the electronic permittivity from HSE06, or failing that from PBEsol. It also repeats the whole in PBEsol, for comparison.", "The remaining notes are on the crystal's structure and ground state.", "In our tests on oxides, the gap in r²SCAN with a U missed measured ones by 0.5 eV on average, and was about as often too wide as too narrow.", "r²SCAN+U can choose the wrong magnetic order, or give one to a crystal that really has none."], "caution": "The crystal's structure or ground state is in some doubt; see the notes after the results.", "structure": {"cell": {"a": 5.225, "b": 6.834, "c": 9.097, "alpha": 72.24, "beta": 72.92, "gamma": 82.66}, "sites": [["Fe", "1a", 0, 0, 0], ["Fe", "2i", 0.1073, 0.771, 0.4734], ["Fe", "2i", 0.2107, 0.2015, 0.2039], ["Fe", "2i", 0.2467, 0.6042, 0.9423], ["Fe", "2i", 0.3257, 0.012, 0.6663], ["Fe", "2i", 0.4085, 0.4069, 0.3966], ["Fe", "2i", 0.4651, 0.7867, 0.1414], ["O", "1g", 0, 0.5, 0.5], ["O", "2i", 0.0979, 0.909, 0.2399], ["O", "2i", 0.1361, 0.2811, 0.9864], ["O", "2i", 0.1789, 0.7352, 0.691], ["O", "2i", 0.252, 0.103, 0.4307], ["O", "2i", 0.3739, 0.4729, 0.1688], ["O", "2i", 0.4066, 0.9023, 0.8983], ["O", "2i", 0.4983, 0.2875, 0.6132]], "relaxed_in": "r²SCAN+U (U = 2.5 eV on Fe)", "starting_structure": "a calculated one from the Materials Project"}, "ground_state": {"method": "r²SCAN+U", "program": "dft", "energy_above_hull_meV_per_atom": 51, "magnetic_order": "antiferromagnetic"}, "notes_on_the_results": {"notes": ["It was stopped before it finished.", "The remaining notes are on the crystal's structure and ground state.", "The lowest calculated mixture of competing phases rests on the fitted energy of Fe, with which that metal's compounds are usually off by 0.1 eV for each of its atoms, and seldom by over 0.3. Alloys and other metal-rich compounds of Fe are left out in r²SCAN+U, and one of them might lower the mixture."]}, "run_times": {"this_calculation": ["r²SCAN+U finite-difference Γ-point phonons with their ground state, unfinished (56 atoms, 40 k-points, spin-polarised): 10 h on 16 vCPUs (Intel Xeon)."]}}